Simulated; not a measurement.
{"formula": "Sr2NiAs2", "space_group": "C2/m", "property": "relaxed structure and formation energy", "method": {"name": "r²SCAN", "program": "dft", "known_error": "On compounds other than oxides and halides in our tests, it missed measured formation enthalpies by 0.06 eV per atom and volumes by 1.6% on average. Its competing phases and elements may have used any of our builds. Put on one zero, their energies agreed within 0.13 meV per atom in nine of ten, but about one magnetic run in fifty ended in another state."}, "notes": ["A learned potential took the relaxation's first steps, and DFT finished it. No distortion of lower symmetry was looked for, except any that an order of spins or orbitals brings, so the crystal may be unstable against one.", "The hull is built from a list of measured and predicted phases of these elements, in the same method. Most of those were relaxed by a learned potential and then loosely by DFT, which in a few left the potential's cell as it was.", "In our tests the cohesive energies of 22 transition metals missed by 0.4 eV per atom on average, and a compound carries its elements' errors in proportion.", "The states at the Fermi level are averaged over about 0.1 eV.", "A label such as Sr1 counts that element's sites, in the structure's order.", "Our list of phases has no other structure of this formula, so none was compared."], "structure": {"cell": {"a": 11.469, "b": 4.086, "c": 11.033, "beta": 108.99}, "sites": [["Sr", "4i", 0.0866, 0, 0.4007], ["Sr", "4i", 0.3079, 0, 0.8641], ["Ni", "4i", 0.4268, 0, 0.1811], ["As", "4i", 0.043, 0, 0.9033], ["As", "4i", 0.3472, 0, 0.3487]], "relaxed_in": "r²SCAN", "before_relaxation": {"source": "a calculated one from the Alexandria database", "space_group": "C2/m", "cell": {"a": 11.561, "b": 4.102, "c": 11.127, "beta": 109.05}, "sites": [["Sr", "4i", 0.0871, 0, 0.3997], ["Sr", "4i", 0.3078, 0, 0.8645], ["Ni", "4i", 0.4266, 0, 0.1827], ["As", "4i", 0.0434, 0, 0.9041], ["As", "4i", 0.3473, 0, 0.35]]}}, "values": {"formation_energy_eV_per_atom": -1.008, "energy_above_hull_meV_per_atom": 54, "cohesive_energy_eV_per_atom": 3.8, "band_gap_eV": 0.0, "states_at_fermi_level_per_eV_per_atom": 0.5, "unenhanced_sommerfeld_coefficient_mJ_per_K2_per_mol_of_atoms": 1.18, "density_g_per_cm3": 5.21, "volume_Å3_per_atom": 24.45, "magnetic_order": "none", "dimensions_of_bonding": 3, "is_polar": false, "nearest_neighbours_Å": {"Ni–As": 2.31, "Sr–As": 3.18}, "neighbours": {"Sr1": "6 As (1 at 3.20, 1 at 3.22 and 4 at 3.32 Å) and 2 Ni at 3.24 Å [distorted SrAs₆ trigonal prism]", "Sr2": "7 As at 3.18 to 3.30 Å and 4 Ni (1 at 3.24, 2 at 3.29 and 1 at 3.31 Å)", "Ni": "3 As (1 at 2.31 and 2 at 2.32 Å) [NiAs₃ trigonal plane]", "As1": "2 Ni at 2.32 Å (124° apart), 1 As at 2.63 Å and 6 Sr (2 at 3.20, 2 at 3.29 and 2 at 3.30 Å)", "As2": "1 Ni at 2.31 Å and 7 Sr (2 at 3.18, 1 at 3.22 and 4 at 3.32 Å)"}, "shortest_distances_of_other_pairs_Å": {"Sr–Sr": 3.4}, "lowest_mixture_of_other_formulas": [{"formula": "Sr5As4", "space_group": "Cmce", "share_of_atoms": 0.36, "formation_energy_eV_per_atom": -1.346, "structure_is_by_analogy": true}, {"formula": "SrNi5As3", "space_group": "Cmcm", "share_of_atoms": 0.36, "formation_energy_eV_per_atom": -0.551, "structure_is_from": "the Materials Project"}, {"formula": "Sr4As3", "space_group": "Pbam", "share_of_atoms": 0.28, "formation_energy_eV_per_atom": -1.353, "structure_is_from": "the Materials Project"}], "energy_above_that_mixture_meV_per_atom": 54}, "notes_on_the_results": {"notes": ["Through its 6 As, Sr1 shares faces with 2 Sr, edges with 9 Sr and 2 Ni, and corners with 10 Sr (Sr–As–Sr 137 to 159°) and 3 Ni. Through its 7 As, Sr2 shares faces with 4 Sr, edges with 7 Sr and 4 Ni, and corners with 10 Sr and 4 Ni. Through its 3 As, Ni shares edges with 6 Sr, and corners with 7 Sr and 2 Ni (Ni–As–Ni 124°).", "The formation energy is relative to fcc Sr (ferromagnetic in r²SCAN, unlike the real metal; the moments lower that metal by about 8 meV per Sr atom), ferromagnetic fcc Ni and black As (not its usual form).", "The relaxed crystal is itself among the listed phases, one from Alexandria.", "No lower state came from starting with parallel or opposed spins. The first, coarse run had moments, which died in the relaxation."]}, "run_times": {"relaxation_and_ground_state": ["The learned potential PET-OMat, first guess at the structure, which DFT may not use (10 atoms): 9 s on 4 vCPUs (AMD EPYC).", "r²SCAN single point, 4 runs (10 atoms): from 14 s (36 k-points, spin-polarised) to 19 s (192 k-points, light settings) on 4 vCPUs (AMD EPYC), summing to 65 s.", "r²SCAN single point, 9 runs: from 9 s (10 atoms, 150 k-points, spin-polarised, light settings) to 25 s (20 atoms, 90 k-points, spin-polarised, light settings) on 16 vCPUs (AMD EPYC), summing to 2.5 min.", "r²SCAN relaxation, 2 runs (10 atoms, 180 k-points, spin-polarised, 6 steps): 34 to 41 s each on 16 vCPUs (AMD EPYC).", "r²SCAN single point with band energies (10 atoms, 180 k-points, bands at 277 k-points): 13 s on 16 vCPUs (AMD EPYC).", "Together these used 68 vCPU-minutes."]}}